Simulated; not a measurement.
{"formula": "ScTaGa", "space_group": "P4/nmm", "property": "electric field gradients and quadrupole couplings", "method": {"name": "r²SCAN", "program": "dft", "known_error": "In our tests on 74 crystals, 83 quadrupole couplings of various elements lay typically 10% from the measured ones, and within 25% four times in five, though small ones can be far off."}, "notes": ["The gradients are for atoms at rest. Vzz is the tensor's principal value of largest size. A coupling is the size of eQVzz/h, for the isotope's tabulated quadrupole moment Q (Stone, IAEA, INDC(NDS)-0833, 2021).", "Spin–orbit coupling is left out, which can move the gradients at and beside Ta. In our tests it moved some heavy elements' by next to nothing, and Bi's in Bi₂Se₃ by over half."], "caution": "Some of these results are doubtful; see the notes after them.", "values": {"sites": {"Sc": {"Vzz_1e21_V_per_m2": -2.38, "asymmetry": 0.0, "isotope": "45Sc", "quadrupole_coupling_size_MHz": 12.7, "highest_NQR_line_MHz": 2.72}, "Ta": {"Vzz_1e21_V_per_m2": -1.96, "asymmetry": 0.0, "isotope": "181Ta", "quadrupole_coupling_size_MHz": 150, "highest_NQR_line_MHz": 32.2}, "Ga": {"Vzz_1e21_V_per_m2": -3.69, "asymmetry": 0.0, "Vzz_axis": "along c (towards a neighbouring Sc)", "isotope": "69Ga", "quadrupole_coupling_size_MHz": 15.3, "highest_NQR_line_MHz": 7.63}}}, "structure": {"origin_choice": 2, "cell": {"a": 3.928, "c": 7.517}, "sites": [["Sc", "2c", 0.25, 0.25, 0.3408], ["Ta", "2a", 0.75, 0.25, 0], ["Ga", "2c", 0.25, 0.25, 0.7329]], "relaxed_in": "r²SCAN", "starting_structure": "a calculated one from the Alexandria database"}, "ground_state": {"method": "r²SCAN", "program": "dft", "energy_above_hull_meV_per_atom": 17, "magnetic_order": "none"}, "notes_on_the_results": {"notes": ["By Löwdin's projections, Ga's p orbital along the axis of Vzz holds 1.05 electrons, and the two across it 0.90 each on average. These counts move charge from anions to cations, so they compare only between sites with like neighbours, and to about 0.03 electron. In our tests an imbalance of under 0.2 electron followed the gradient poorly.", "At Sc and Ta, a coarser mesh of k-points may change the gradient by up to a quarter, or by 0.04 × 10²¹ V/m² where it is small."]}, "run_times": {"this_property": ["r²SCAN single point with electric field gradients (6 atoms, 3,388 k-points): 10 s on 16 vCPUs (AMD EPYC).", "r²SCAN single point with electric field gradients (6 atoms, 1,536 k-points): 21 s on 4 vCPUs (AMD EPYC).", "r²SCAN single point (6 atoms, 810 k-points): 17 s on 4 vCPUs (AMD EPYC).", "Together these used 5.2 vCPU-minutes."]}}